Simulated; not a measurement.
{"formula": "BaGa4Al3", "space_group": "P4/mmm", "property": "Bader charges", "method": {"name": "r²SCAN, with Bader's analysis of the density", "program": "our DFT code", "known_error": "In our tests on over 100 crystals, our DFT code's and VASP's mean charges of an element differed by 0.01 e in the median, and by about 0.3 e at most, in perchlorates, where our DFT code's match a calculation with all the electrons."}, "notes": ["Sites are numbered by element in the order of the structure's list, and are given only where an element's atoms differ by 0.05 e or more.", "A Bader charge is not an oxidation state: in a salt it's usually smaller, and in an alloy it also counts how the atoms share the space.", "Our own script averages the atoms' charges, and gives any maximum of the density on a bond between two like atoms of a non-metal or metalloid to those atoms.", "Electrons between the atoms, as in an electride, count as an atom's unless the density has a maximum there."], "structure": {"cell": {"a": 4.712, "c": 7.77}, "sites": [["Ba", "1a", 0, 0, 0], ["Ga", "4i", 0, 0.5, 0.3315], ["Al", "1b", 0, 0, 0.5], ["Al", "2h", 0.5, 0.5, 0.1719]], "relaxed_in": "r²SCAN", "starting_structure": "a calculated one from the Alexandria database"}, "values": {"mean_charges_e": {"Ba": 1.2, "Ga": -0.81, "Al": 0.68}, "charges_of_unlike_sites_e": {"Al1": 0.9, "Al2": 0.57}, "mean_basin_volumes_Å3": {"Ba": 26.3, "Ga": 24.5, "Al": 16.0}}, "ground_state": {"method": "r²SCAN", "program": "our DFT code", "energy_above_hull_meV_per_atom": 68, "magnetic_order": "none"}, "run_times": {"this_property": ["Our DFT code, r²SCAN single point with Bader charges (8 atoms, 512 k-points): 26 s on 4 vCPUs (AMD EPYC)."]}}